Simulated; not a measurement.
{"material": "amorphous Ge₁₇Ag₅Se₅₀S₂₈", "nominal_atomic_percent": {"Ag": 5.0, "Ge": 17.0, "S": 28.0, "Se": 50.0}, "how_its_cells_were_made": "The learned potential PET-MAD-S 1.6 cooled 6 melts of about 100 atoms (starting temperature 1100 to 1300 K) at 13 to 15 K/ps, under 1 GPa and with its pressure corrected to DFT's, to 45% of their starting temperature, and then to 300 K in a few ps. VASP, in r²SCAN+rVV10 without spin, then relaxed each glass's atoms and volume at 0 K. The melts were cooled under a load, which was chosen to bring six trial glasses near their measured densities. So fast a quench leaves more disorder than a real glass has, and the composition may really crystallise or unmix.", "cell": "Number 6 of 6. One cell's values scatter about the glass's.", "atoms_in_the_cell": {"Ag": 6, "Ge": 17, "S": 28, "Se": 50}, "structure": {"method": "A learned potential's quench, last relaxed in r²SCAN+rVV10 by our DFT code.", "cubic_cell_side_angstrom": 14.16, "positions_angstrom": {"Ag": [[5.39, 13.98, 0.06], [0.66, 11.35, 10.0], [1.54, 5.41, 9.36], [8.65, 11.54, 8.67], [2.93, 8.09, 12.78], [4.44, 0.55, 2.8]], "Ge": [[8.65, 5.54, 3.61], [13.27, 4.33, 1.15], [5.43, 11.77, 7.58], [6.06, 4.22, 9.72], [13.52, 9.99, 1.89], [5.33, 11.51, 2.64], [3.14, 12.74, 7.43], [13.62, 10.82, 13.16], [10.9, 0.41, 9.46], [12.99, 5.54, 6.75], [10.24, 1.52, 12.73], [6.42, 4.89, 6.4], [7.14, 10.04, 5.63], [11.34, 7.17, 1.88], [2.09, 10.79, 4.48], [13.59, 1.08, 0.22], [4.78, 2.6, 12.57]], "S": [[8.37, 1.54, 4.16], [6.76, 9.35, 10.97], [12.87, 13.63, 8.9], [4.48, 0.52, 12.13], [1.54, 7.49, 10.91], [4.6, 5.89, 7.36], [4.81, 2.56, 8.87], [11.52, 5.02, 2.32], [9.6, 6.89, 13.13], [0.64, 9.27, 0.21], [9.88, 3.4, 13.89], [5.02, 6.19, 9.35], [9.27, 7.49, 2.64], [7.11, 6.5, 4.99], [2.41, 1.69, 3.27], [12.61, 8.44, 3.2], [8.85, 2.64, 1.39], [13.18, 4.29, 13.07], [4.44, 11.03, 0.62], [2.13, 8.75, 9.38], [3.83, 12.18, 4.2], [13.47, 4.32, 8.66], [13.24, 2.3, 2.05], [2.56, 12.92, 9.66], [3.3, 4.05, 11.62], [6.21, 7.61, 11.98], [12.11, 11.17, 0.65], [0.01, 2.51, 7.73]], "Se": [[13.62, 7.78, 7.06], [11.56, 14.1, 13.87], [6.71, 1.26, 5.75], [6.57, 13.45, 2.23], [4.44, 8.8, 0.6], [10.16, 8.31, 9.92], [4.5, 2.91, 0.74], [1.49, 11.21, 6.76], [5.5, 3.1, 5.08], [9.88, 4.16, 5.18], [0.89, 12.67, 12.68], [11.21, 11.0, 8.33], [11.64, 7.63, 13.74], [13.98, 4.34, 4.97], [1.8, 7.57, 7.57], [10.1, 1.5, 7.49], [12.88, 10.16, 11.09], [6.06, 12.45, 9.77], [7.93, 8.73, 9.19], [0.42, 2.58, 12.84], [10.65, 5.87, 6.64], [2.0, 4.45, 5.94], [10.76, 10.65, 6.05], [2.95, 0.83, 6.71], [2.79, 3.04, 9.74], [0.15, 11.63, 3.42], [0.73, 5.92, 1.84], [4.31, 5.28, 0.73], [4.06, 7.43, 4.28], [11.12, 2.39, 10.72], [5.29, 9.46, 7.05], [9.21, 8.9, 5.97], [6.64, 8.1, 14.06], [11.43, 0.73, 5.74], [6.81, 3.77, 11.9], [1.22, 13.76, 0.6], [7.46, 4.23, 1.96], [9.96, 6.25, 11.07], [1.43, 0.61, 4.88], [3.29, 5.23, 4.12], [7.43, 12.32, 6.33], [7.86, 4.27, 8.17], [9.73, 14.03, 4.32], [0.14, 1.09, 9.41], [6.68, 9.69, 3.3], [8.31, 0.27, 12.12], [9.63, 12.95, 10.74], [2.14, 5.75, 14.14], [4.05, 11.44, 10.5], [2.17, 8.64, 3.49]]}}, "density": {"method": "The volume that VASP's r²SCAN+rVV10 gave after the learned potential's quench.", "known_error": "It was about 4% under the measured density in 32 chalcogenide glasses and films.", "g_per_cm3": 3.93}, "thermal_conductivity": {"method": "Calculated by the harmonic theory of Allen and Feldman, in r²SCAN+rVV10 without spin, by our plane-wave PAW DFT code. That relaxed the cell's atoms again at its volume, to 0.003 eV/Å, and found its force constants by perturbation theory, at 420 eV and Γ. They were interpolated to 4×4×4 wavevectors, with the long-ranged forces of the Born charges. A mode's diffusivity sums its couplings to the others by the heat flux, and we gave that sum's delta function a Gaussian's standard deviation of 0.43 meV, which is four spacings of the lower half of the modes. The modes have Bose–Einstein statistics, and the structure is frozen at every temperature. Anharmonicity, the long free paths of sound waves, any electrons' heat and a film's interfaces are left out.", "known_error": "It usually reads low, and it failed its check on changes. For about 35 chalcogenide glasses and films at room temperature, it gave a median of about 0.75 of the measured value, and 0.6 to 1.15 for eight in ten. Most bulk selenides read about 0.7, as did Ge₂Sb₂Te₅, the best-measured film, while one laboratory's films and two Te-rich glasses mostly read high. It followed the changes among bulk Ge–Ga–Se glasses, but among like tellurides it did worse than assuming none. Other temperatures are unchecked, and many such glasses soften or crystallise below 600 K.", "at_300_k_w_per_m_k": 0.145, "along_x_y_and_z_at_300_k_w_per_m_k": [0.132, 0.135, 0.168], "by_temperature_w_per_m_k": {"100 K": 0.132, "150 K": 0.139, "200 K": 0.142, "250 K": 0.144, "300 K": 0.145, "400 K": 0.146, "500 K": 0.146, "600 K": 0.147}}, "dielectric_response": {"method": "Perturbation theory in r²SCAN+rVV10 by our DFT code, on one shifted k-point, with the ions' part from the harmonic modes at Γ. One soft mode can dominate that part in a cell.", "known_error": "These weren't checked against measurements, and defect levels in a quenched cell's gap can inflate them. In 99 chalcogenide cells the electronic constant was a median 6% above that of a method in VASP, and the static one 9%.", "electronic_dielectric_constant": 6.61, "static_dielectric_constant": 9.19, "mean_born_charges_e": {"Ag": 0.76, "Ge": 2.51, "S": -0.94, "Se": -0.42}}, "run_times": ["r²SCAN+rVV10 relaxation, perturbation theory with a field and Allen–Feldman sums in our DFT code (101 atoms): 3,116 s on 16 vCPUs (AMD EPYC)."]}